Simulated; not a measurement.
{"formula": "BaIr4S8", "space_group": "C2/m", "property": "large polarons", "method": {"name": "r²SCAN, by Fröhlich's model and Feynman's solution of it, from the band masses, the Born charges and the vibrations at Γ", "program": "dft", "known_error": "In our tests on six simple semiconductors and halides, the electrons' coupling lay within 20% of the value that follows from measurements in five (listed by Devreese, arXiv:cond-mat/0004497) and was half of it in CuCl (whose measured phonon we took from memory), and holes, edges of d or f bands and compounds of Pb, Bi or Po weren't tested."}, "notes": ["Spin–orbit coupling is left out. Where an edge is made of the levels of Ir, other than s levels, it can change that carrier's mass severalfold, and the other values change with the mass.", "Masses are in electron masses, at the polar phonons' energy from each band edge, and α is the Fröhlich coupling. The model leaves out short-range forces, which can trap a carrier whatever its α.", "Here k is in the reciprocal vectors of the cell that is given.", "The remaining notes are on the crystal's structure and ground state.", "The gap in r²SCAN is typically 20 to 30% too narrow, by our tests."], "caution": "Some of these results are doubtful; see the notes after them.", "values": {"electron_frohlich_coupling": null, "electron_polaron_binding_meV": null, "electron_polaron_mass_m_e": null, "hole_frohlich_coupling": null, "hole_polaron_binding_meV": null, "hole_polaron_mass_m_e": null, "mean_longitudinal_polar_phonon_meV": null}, "structure": {"cell": {"a": 15.326, "b": 3.638, "c": 11.002, "beta": 128.4}, "sites": [["Ba", "2a", 0, 0, 0], ["Ir", "4i", 0.1324, 0, 0.4658], ["Ir", "4i", 0.3357, 0, 0.1819], ["S", "4i", 0.0477, 0, 0.761], ["S", "4i", 0.2954, 0, 0.9309], ["S", "4i", 0.3341, 0, 0.6493], ["S", "4i", 0.3949, 0, 0.4291]], "relaxed_in": "r²SCAN", "starting_structure": "a calculated one from the Alexandria database"}, "ground_state": {"method": "r²SCAN", "program": "dft", "energy_above_hull_meV_per_atom": 0, "magnetic_order": "none"}, "notes_on_the_results": {"notes": ["A polar vibration is so soft that the coupling depends on small errors in the forces. The lowest polar one lies at 47 cm⁻¹, and its kinetic energy is 87% Ba. Adding (2.5 meV)² to the square of each vibration's energy changes the coupling by more than our limit of 8%.", "ε∞ is 11.78 and ε₀ is 18.1, and 1/ε∞ − 1/ε₀, as a mean over directions, is 0.0289. The longitudinal polar modes that screen most lie between 7 and 39 meV. One mean stands for them only roughly. Of all this, only ε∞ counts as a value.", "Electrons, at a point near k = (0.15, 0, −0.11): the conductivity mass is 2.2, and α uses ⟨√m⟩² = 2.3. Summed over the polar modes, α is 1.58, and with a mean phonon of 12 meV the length √(ħ/2mω) is 11.6 Å. The polaron is bound by 19.6 meV, and its mass is 3.0. None of these numbers for the electrons counts as a value, since they rest on that soft vibration.", "Holes, at the zone-boundary point k = (0, 0, 0.5): the conductivity mass is 0.99, and α uses ⟨√m⟩² = 1.1. Summed over the polar modes, α is 1.07, and with a mean phonon of 12 meV the length √(ħ/2mω) is 17.1 Å. The polaron is bound by 13.0 meV, and its mass is 1.2. With the band's anisotropy, the coupling is taken to add to the polaron's mass as α = 1.18 would in a round band. By direction and band, the masses run from about 0.57 to 1.7 or more, so one mass stands for them only roughly. None of these numbers for the holes counts as a value, since they rest on that soft vibration, and since in r²SCAN another valley at a point near k = (0.79, 0.13, −0.7), or a flat stretch of the band, lies within 0.05 eV of their edge, and the model leaves that out.", "With so narrow a calculated gap, ε∞ and a light band's mass can be far off, and the polarons' values with them."]}, "run_times": {"this_property": ["r²SCAN DFPT Γ-point phonons, permittivity and Born charges with their ground state (13 atoms, 96 k-points, further k-points of its own for the field's response): 67 s on 16 vCPUs (Intel Xeon).", "r²SCAN single point with band energies, 2 runs (13 atoms, 48 k-points): 5 s (bands at 105 k-points) and 7 s (bands at 196 k-points) on 16 vCPUs (AMD EPYC).", "r²SCAN single point with band energies, 6 runs (13 atoms, 48 k-points, bands at 15 k-points): 9 to 18 s each on 4 vCPUs (Intel Xeon), summing to 80 s.", "Together these used 26 vCPU-minutes."]}}